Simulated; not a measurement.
{"formula": "Mg4ZrTa3N8", "space_group": "R-3m", "property": "orbital make-up of the electronic states", "method": {"name": "r²SCAN, with Löwdin's projections of the states", "program": "our DFT code", "known_error": "In our tests on 61 crystals, our DFT code and VASP agreed within 0.05 eV on a centre and 1 point on a share nine times in ten, but another choice of orbitals often changes a share by 10 to 60% of itself, and typically moves a centre by 0.1 eV, or by 0.3 for an early metal's d and 0.7 for a metal's p."}, "notes": ["Our DFT code projects the states on free atoms' orbitals, made orthogonal by Löwdin's method, and our own script averages over energy, so counts and shares are approximate.", "A shell's centre is the mean energy of the middle 80% of its filled states, over all its element's atoms, and its marks are the means around their 10% and 90% points. Its count includes its share of the bonds, so a formally empty shell has one too.", "What a shell has below the lowest energy that is counted, as in the 2s bands of N, O and F, is left out, so its count can be short.", "Energies are from the Fermi level, and states are counted down to −12 eV. A shell may have gaps between its marks, so its centre is a mean and needn't be a level. Weight in a distant band can pull a mark far out, and the centre too.", "Densities of states are of both spins, and are converged to about 5%, except beside narrow peaks and in dips. Those at the Fermi level are averaged over about 0.1 eV, so beside a steep edge they take in its tail.", "The rest of the states lies in shells that aren't named, such as most elements' outer s, or in no orbital, as between the atoms. Most metals' empty p shells aren't projected on, so their neighbours' counts and shares take in part of that weight.", "These states are calculated without spin–orbit coupling, which would split Ta 5d."], "structure": {"cell": {"a": 6.172, "c": 15.453}, "sites": [["Mg", "3a", 0, 0, 0], ["Mg", "9e", 0.5, 0, 0], ["Zr", "3b", 0, 0, 0.5], ["Ta", "9d", 0.5, 0, 0.5], ["N", "6c", 0, 0, 0.2475], ["N", "18h", 0.1627, 0.8373, 0.0859]], "relaxed_in": "r²SCAN", "starting_structure": "a calculated one from the Alexandria database"}, "values": {"filled_shells": {"Zr 4d": {"electrons_per_atom": 2.3, "centre_eV": -5.14, "lower_mark_eV": -7.5, "upper_mark_eV": -1.4}, "Ta 5d": {"electrons_per_atom": 3.0, "centre_eV": -5.03, "lower_mark_eV": -7.5, "upper_mark_eV": -0.5}, "N 2p": {"electrons_per_atom": 4.5, "centre_eV": -4.96, "lower_mark_eV": -7.2, "upper_mark_eV": -3.1}}, "states_at_the_fermi_level_per_eV_per_atom": 0.23, "mean_states_per_eV_per_atom_in_ranges_from_the_fermi_level": {"−1.5 to 0 eV": 0.12, "−0.3 to 0 eV": 0.22, "0 to 0.3 eV": 0.25, "0 to 1.5 eV": 0.32}, "shares_at_the_fermi_level_percent": {"Ta 5d": 56, "N 2p": 27, "Zr 4d": 11, "the rest": 7}, "states_at_the_fermi_level_per_eV_per_atom_of_its_element": {"Zr 4d": 0.38, "Ta 5d": 0.68, "N 2p": 0.12}}, "ground_state": {"method": "r²SCAN", "program": "our DFT code", "energy_above_hull_meV_per_atom": 85, "magnetic_order": "none"}, "notes_on_the_results": {"notes": ["Within 1.5 eV of the Fermi level the density of states, per eV and atom and averaged over about 0.1 eV, is highest (0.45) at +0.65 eV. Within 1.5 eV of the Fermi level it is lowest (0.010) at the lower end of that range."]}, "run_times": {"this_property": ["Our DFT code, r²SCAN single point with density of states (16 atoms, 7×7×7 k-mesh, 13×13×13 k-mesh for the density of states): 12 s on 16 vCPUs (AMD EPYC)."]}}